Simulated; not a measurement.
{"formula": "Ni2P", "space_group": "P-62m", "property": "the formation energy and the cohesive energy", "method": {"name": "the RPA on formation and cohesion, starting from the crystal as relaxed in r²SCAN", "program": "VASP 6.6.1", "as_run": ["VASP calculated the energy by the RPA, with exact exchange, on r²SCAN's orbitals, for the structure that r²SCAN relaxed, and moved no atom."], "by_quantity": ["formation energy, cohesive energy: RPA"], "in_general": "Exact exchange plus correlation in the random-phase approximation (RPA), on r²SCAN's orbitals, for the relaxed crystal, its elements and most free atoms, without vibrations. It takes metals and magnets. In our tests it missed 41 measured formation enthalpies by 0.05 eV per atom on average, and r²SCAN by 0.07. Twelve light insulators' cohesive energies were 0.1 to 0.4 eV per atom below the measurements in Goldzak et al. (2022). VASP gives the exchange and correlation energies. In a second check, our DFT code repeats them for the crystal and most elements, but no free atom. Our own scripts combine and extrapolate runs with several cutoffs, k-meshes, boxes and frozen cores.", "caveats": ["The error is judged from the changes with the k-mesh and from tests against a second program. The cohesive energy's error also has an allowance for the free atoms, which is largest, and partly a guess, for an open d shell. Both errors leave out the RPA's own error.", "The RPA's orbitals, r²SCAN's and not PBEsol's, were chosen here partly because they matched measured energies and volumes slightly better, in tests that may have included this crystal."]}, "notes": ["VASP calculated the energy by the RPA, with exact exchange, on r²SCAN's orbitals, for the structure that r²SCAN relaxed, and moved no atom.", "The error is judged from the changes with the k-mesh and from tests against a second program. The cohesive energy's error also has an allowance for the free atoms, which is largest, and partly a guess, for an open d shell. Both errors leave out the RPA's own error. Between two forms of one formula the elements cancel, which usually leaves an error of 0.01 to 0.025 eV per atom. The calculations went as far as 45 k-points for Ni₂P, with reduced cutoffs on the finest mesh."], "values": {"formation_energy_by_the_RPA_in_eV_per_atom": -0.41, "cohesive_energy_by_the_RPA_in_eV_per_atom": 4.36}, "structure": {"cell": {"a": 5.809, "c": 3.353}, "sites": [["Ni", "3f", 0.4009, 0, 0], ["Ni", "3g", 0.7412, 0, 0.5], ["P", "1a", 0, 0, 0], ["P", "2d", "1/3", "2/3", 0.5]], "relaxed_in": "r²SCAN", "starting_structure": "a measured one from the Crystallography Open Database"}, "notes_on_the_results": {"notes": ["Formation energy by the RPA: −0.41 ± 0.04 eV per atom, from ferromagnetic fcc Ni (space group Fm-3m) and black P (space group Cmce), whose energies were found beforehand. r²SCAN makes the moments of metallic Ni too large, so the magnetic part of its energy is the RPA's on PBEsol's orbitals, which in VASP changes the metal's energy by only 0.001 eV for each Ni atom. Solid Ni and P are as r²SCAN+rVV10 relaxed them.", "r²SCAN itself gives a formation energy of −0.491 eV per atom.", "Cohesive energy by the RPA: 4.36 ± 0.41 eV per atom, from free atoms, without zero-point motion. For comparison, it gives 4.3 ± 0.6 for ferromagnetic fcc Ni and 3.34 for black P, in eV per atom.", "r²SCAN itself gives a cohesive energy of 4.72 eV per atom."], "on_the_method": {"uncertainty_of_the_calculation": {"formation energy": "0.04 eV per atom", "cohesive energy": "0.41 eV per atom"}}}, "run_times": {"this_calculation": ["Choice of k-meshes: 1 s on 4 vCPUs (AMD EPYC).", "VASP, r²SCAN ground state (9 atoms, 2,592 k-points): 6.2 min on 16 vCPUs (AMD EPYC).", "VASP, RPA@r²SCAN total energy with its ground state (9 atoms, 12 k-points, 460 eV cutoff, all bands, 307 eV response cutoff): 21 min on 32 vCPUs (Intel Xeon).", "VASP, RPA@r²SCAN total energy at reduced cutoffs with its ground state, 2 runs (9 atoms, 380 eV cutoff, bands to 220 eV, 150 eV response cutoff): 3.4 min (12 k-points) and 4.9 min (20 k-points) on 16 vCPUs (AMD EPYC).", "VASP, RPA@r²SCAN total energy at reduced cutoffs with its ground state (9 atoms, 45 k-points, 380 eV cutoff, bands to 220 eV, 150 eV response cutoff): 15 min on 32 vCPUs (Intel Xeon).", "Together these used 23 vCPU-hours."]}}